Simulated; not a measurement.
{"material": "amorphous Ge₅₀S₃₅Te₁₅", "nominal_atomic_percent": {"Ge": 50.0, "S": 35.0, "Te": 15.0}, "how_its_cells_were_made": "A learned potential (a NEP) cooled 6 melts of about 100 atoms (starting temperature 1200 K) at 0.7 K/ps, under 0.3 GPa, and another, PET-MAD, annealed them. VASP, in r²SCAN+rVV10 without spin, then relaxed each glass's atoms and volume at 0 K. The melts were cooled under a load, which was chosen to bring six trial glasses near their measured densities. So fast a quench leaves more disorder than a real glass has, and the composition may really crystallise or unmix.", "cell": "Number 6 of 6. One cell's values scatter about the glass's.", "atoms_in_the_cell": {"Ge": 50, "S": 35, "Te": 15}, "structure": {"method": "A learned potential's quench, last relaxed in r²SCAN+rVV10 by our DFT code.", "cubic_cell_side_angstrom": 13.635, "positions_angstrom": {"Ge": [[8.35, 7.73, 4.02], [12.1, 7.21, 13.55], [13.52, 3.1, 4.52], [1.5, 11.18, 10.05], [10.84, 7.99, 6.44], [10.01, 3.6, 9.47], [5.94, 4.23, 10.23], [8.03, 0.57, 11.41], [4.19, 0.04, 1.56], [11.94, 4.74, 10.92], [10.2, 11.0, 1.16], [13.35, 13.29, 1.46], [1.82, 4.64, 11.95], [13.21, 6.93, 2.78], [5.46, 9.75, 5.63], [9.68, 8.57, 10.2], [5.17, 12.1, 12.29], [12.0, 10.97, 7.93], [3.8, 11.23, 2.2], [5.8, 1.07, 10.22], [9.67, 11.88, 7.99], [10.99, 0.99, 12.71], [1.52, 3.05, 6.52], [6.36, 1.95, 4.68], [0.01, 10.18, 6.25], [1.68, 11.23, 12.68], [8.41, 9.84, 2.48], [11.6, 10.65, 12.81], [6.33, 5.69, 6.83], [1.85, 7.91, 3.67], [12.63, 13.48, 6.25], [2.4, 9.43, 7.08], [5.96, 1.5, 0.34], [4.49, 5.33, 4.62], [4.91, 5.66, 2.07], [2.99, 13.08, 9.19], [6.92, 11.8, 4.96], [3.1, 2.06, 2.66], [10.34, 0.52, 2.85], [0.66, 5.87, 8.26], [9.34, 0.26, 9.34], [5.7, 8.0, 9.52], [3.29, 5.53, 8.7], [7.08, 8.72, 0.68], [2.42, 13.02, 5.37], [7.81, 11.07, 11.49], [0.85, 1.99, 9.88], [4.71, 9.43, 0.8], [12.02, 5.03, 3.95], [8.28, 4.95, 3.6]], "S": [[13.05, 11.96, 9.65], [4.43, 7.32, 7.61], [5.52, 13.6, 5.23], [10.23, 10.87, 11.02], [1.82, 9.12, 9.31], [12.93, 8.93, 12.28], [12.17, 8.97, 4.94], [5.12, 12.31, 9.98], [12.93, 12.49, 12.84], [11.7, 1.57, 1.25], [4.16, 2.88, 4.56], [6.07, 8.21, 3.95], [7.56, 8.82, 12.11], [7.41, 1.26, 8.56], [10.31, 4.39, 2.65], [0.2, 6.11, 10.56], [11.4, 8.1, 1.83], [13.59, 5.82, 0.75], [2.24, 5.75, 4.54], [0.97, 2.66, 2.54], [11.56, 8.66, 8.48], [2.76, 3.27, 10.34], [7.07, 11.72, 2.69], [3.2, 11.75, 7.25], [4.96, 4.05, 7.98], [13.6, 3.62, 8.25], [3.68, 10.62, 4.32], [1.06, 0.8, 6.96], [3.98, 10.04, 12.34], [10.65, 6.1, 12.29], [11.11, 1.58, 9.01], [11.63, 12.0, 2.58], [0.3, 11.95, 4.84], [8.71, 8.56, 6.16], [11.9, 1.45, 4.73]], "Te": [[7.72, 6.12, 9.31], [3.1, 7.38, 1.18], [9.3, 12.67, 5.55], [7.79, 10.2, 8.84], [8.75, 13.1, 0.19], [8.11, 3.36, 5.99], [1.28, 10.59, 1.59], [13.25, 2.86, 12.26], [8.97, 2.98, 12.04], [7.52, 2.27, 2.39], [4.03, 3.53, 0.63], [7.14, 6.11, 0.75], [2.75, 0.07, 12.93], [4.2, 6.32, 11.14], [11.04, 5.42, 6.38]]}}, "density": {"method": "The volume that VASP's r²SCAN+rVV10 gave after the learned potential's quench.", "known_error": "It was about 4% under the measured density in 32 chalcogenide glasses and films.", "g_per_cm3": 4.37}, "thermal_conductivity": {"method": "Calculated by the harmonic theory of Allen and Feldman, in r²SCAN+rVV10 without spin, by our plane-wave PAW DFT code. That relaxed the cell's atoms again at its volume, to 0.003 eV/Å, and found its force constants by perturbation theory, at 300 eV and Γ. They were interpolated to 4×4×4 wavevectors, with the long-ranged forces of the Born charges. A mode's diffusivity sums its couplings to the others by the heat flux, and we gave that sum's delta function a Gaussian's standard deviation of 0.47 meV, which is four spacings of the lower half of the modes. The modes have Bose–Einstein statistics, and the structure is frozen at every temperature. Anharmonicity, the long free paths of sound waves, any electrons' heat and a film's interfaces are left out.", "known_error": "It usually reads low, and it failed its check on changes. For about 35 chalcogenide glasses and films at room temperature, it gave a median of about 0.75 of the measured value, and 0.6 to 1.15 for eight in ten. Most bulk selenides read about 0.7, as did Ge₂Sb₂Te₅, the best-measured film, while one laboratory's films and two Te-rich glasses mostly read high. It followed the changes among bulk Ge–Ga–Se glasses, but among like tellurides it did worse than assuming none. Other temperatures are unchecked, and many such glasses soften or crystallise below 600 K.", "at_300_k_w_per_m_k": 0.21, "along_x_y_and_z_at_300_k_w_per_m_k": [0.222, 0.207, 0.201], "by_temperature_w_per_m_k": {"100 K": 0.18, "150 K": 0.197, "200 K": 0.204, "250 K": 0.208, "300 K": 0.21, "400 K": 0.212, "500 K": 0.213, "600 K": 0.214}}, "dielectric_response": {"method": "Perturbation theory in r²SCAN+rVV10 by our DFT code, on one shifted k-point, with the ions' part from the harmonic modes at Γ. One soft mode can dominate that part in a cell.", "known_error": "These weren't checked against measurements, and defect levels in a quenched cell's gap can inflate them. In 99 chalcogenide cells the electronic constant was a median 6% above that of a method in VASP, and the static one 9%. In this cell, the program warned that the k-points may be too few for this response.", "electronic_dielectric_constant": 12.6, "static_dielectric_constant": 26.1, "mean_born_charges_e": {"Ge": 2.18, "S": -2.28, "Te": -1.95}}, "run_times": ["r²SCAN+rVV10 relaxation, perturbation theory with a field and Allen–Feldman sums in our DFT code (100 atoms): 687 s on 16 vCPUs (AMD EPYC)."]}